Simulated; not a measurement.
{"formula": "La3Y2Se6", "space_group": "R-3m", "property": "relaxed structure and formation energy", "method": {"name": "r²SCAN+rVV10", "program": "dft", "known_error": "On layered crystals in our tests, it missed measured formation enthalpies by 0.08 eV per atom and volumes by 1.9% on average. Its competing phases and elements may have used any of our builds. Put on one zero, their energies agreed within 0.13 meV per atom in nine of ten, but about one magnetic run in fifty ended in another state."}, "notes": ["A learned potential took the relaxation's first steps, and DFT finished it. No distortion of lower symmetry was looked for, except any that an order of spins or orbitals brings, so the crystal may be unstable against one.", "The hull is built from a list of measured and predicted phases of these elements, in the same method. Most of those were relaxed by a learned potential and then loosely by DFT, which in a few left the potential's cell as it was.", "In our tests the cohesive energies of 22 transition metals missed by 0.4 eV per atom on average, and a compound carries its elements' errors in proportion.", "The states at the Fermi level are averaged over about 0.1 eV.", "A label such as La1 counts that element's sites, in the structure's order.", "The formation energy is relative to double hcp La, hcp Y (ferromagnetic in r²SCAN+rVV10, unlike the real metal; the moments lower that metal by about 40 meV per Y atom) and trigonal Se.", "Our list of phases has no other structure of this formula, so none was compared."], "values": {"formation_energy_eV_per_atom": -2.179, "energy_above_hull_meV_per_atom": 74, "cohesive_energy_eV_per_atom": 5.6, "band_gap_eV": 0.0, "states_at_fermi_level_per_eV_per_atom": 0.39, "unenhanced_sommerfeld_coefficient_mJ_per_K2_per_mol_of_atoms": 0.93, "density_g_per_cm3": 5.7, "volume_Å3_per_atom": 28.27, "magnetic_order": "none", "dimensions_of_bonding": 2, "is_polar": false, "nearest_neighbours_Å": {"Y–Se": 2.76, "La–Se": 3.0}, "neighbours": {"La1": "6 Se at 3.03 Å [LaSe₆ octahedron]", "La2": "6 Se (3 at 3.00 and 3 at 3.08 Å) [LaSe₆ octahedron, angles 86 to 92°]", "Y": "6 Se (3 at 2.76 and 3 at 3.03 Å) [YSe₆ octahedron, angles 86 to 99°]", "Se1": "3 Y at 3.03 Å and 3 La at 3.08 Å", "Se2": "3 Y at 2.76 Å", "Se3": "6 La (3 at 3.00 and 3 at 3.03 Å)"}, "lowest_mixture_of_other_formulas": [{"formula": "LaY2Se4", "space_group": "Cmcm", "share_of_atoms": 0.636, "formation_energy_eV_per_atom": -2.24, "structure_is_from": "Alexandria"}, {"formula": "LaSe", "space_group": "Fm-3m", "share_of_atoms": 0.364, "formation_energy_eV_per_atom": -2.274, "structure_is_from": "the Materials Project"}], "energy_above_that_mixture_meV_per_atom": 74}, "structure": {"cell": {"a": 4.2, "c": 61.075}, "sites": [["La", "3a", 0, 0, 0], ["La", "6c", 0, 0, 0.2749], ["Y", "6c", 0, 0, 0.4526], ["Se", "6c", 0, 0, 0.0895], ["Se", "6c", 0, 0, 0.1925], ["Se", "6c", 0, 0, 0.363]], "relaxed_in": "r²SCAN+rVV10", "before_relaxation": {"source": "a calculated one from the Alexandria database", "space_group": "R-3m", "cell": {"a": 4.229, "c": 62.343}, "sites": [["La", "3a", 0, 0, 0], ["La", "6c", 0, 0, 0.2762], ["Y", "6c", 0, 0, 0.4501], ["Se", "6c", 0, 0, 0.0874], ["Se", "6c", 0, 0, 0.1952], ["Se", "6c", 0, 0, 0.3623]]}}, "notes_on_the_results": {"notes": ["Through its 6 Se, La1 shares edges with 12 La, and corners with 6 La (La–Se–La 179°). Through its 6 Se, La2 shares edges with 9 La and 3 Y, and corners with 3 La (La–Se–La 179°) and 3 Y. Through its 6 Se, Y shares edges with 3 La and 6 Y, and corners with 3 La.", "The strongest bonds, judged by their lengths, form layers, and the shortest contact between those is Se–Se at 3.98 Å.", "No lower state came from starting with parallel or opposed spins."]}, "run_times": {"relaxation_and_ground_state": ["The learned potential PET-MAD, first guess at the structure, which DFT may not use (11 atoms): 11 s on 4 vCPUs (AMD EPYC).", "r²SCAN+rVV10 single point, 3 runs (11 atoms): from 9 s (169 k-points, light settings) to 15 s (49 k-points, spin-polarised) on 4 vCPUs (AMD EPYC), summing to 37 s.", "r²SCAN+rVV10 single point, 7 runs (spin-polarised, light settings): from 9 s (11 atoms, 169 k-points) to 32 s (22 atoms, 100 k-points) on 16 vCPUs (AMD EPYC), summing to 2.1 min.", "r²SCAN+rVV10 relaxation, 2 runs (11 atoms): 16 s (361 k-points, 2 steps) and 18 s (169 k-points, 8 steps) on 16 vCPUs (AMD EPYC).", "r²SCAN+rVV10 single point with band energies (11 atoms, 196 k-points, bands at 111 k-points): 13 s on 16 vCPUs (AMD EPYC).", "Together these used 49 vCPU-minutes."]}}